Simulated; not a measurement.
{"formula": "GaRuO4", "space_group": "P2_1/c", "property": "vacancy", "of": {"defect": "Ru vacancy", "ends_as": "Ga on Ru's site, 4.6 Å from a vacancy of Ga", "charge": 0}, "method": {"name": "r²SCAN supercell, relaxed in a fixed cell", "program": "dft", "known_error": "In 25 pure metals the vacancy's energy was 0.3 eV from the measured one on average and up to 1.1 eV off, and five vacancies other than O's in compounds with a gap were 0.2 to 1.1 eV too low; no alloy or metallic compound was checked, and of magnetic compounds only two oxides, whose O vacancies were 0.3 and 0.9 eV too high."}, "notes": ["It is in an antiferromagnetic supercell of 96 atoms that repeats every 10.6 Å.", "In the compound the chemical potential of Ru is at most its element's, and wherever it is lower, the vacancy costs less by as much.", "Only the neutral defect was calculated, though in a crystal with a gap a charged one may cost less.", "The remaining notes are on the crystal's structure and ground state.", "r²SCAN can choose the wrong magnetic order, or give one to a crystal that really has none."], "caution": "The crystal's structure or ground state is in some doubt; see the notes after the results.", "values": {"formation_energy_with_its_atom_put_in_its_element_eV": 6.82, "the_same_with_no_atom_moved_eV": 10.57, "element_as": "hcp Ru (space group P6_3/mmc)", "change_of_net_moment_muB": 4.0}, "structure": {"cell": {"a": 5.458, "b": 4.537, "c": 5.451, "beta": 113.34}, "sites": [["Ga", "2a", 0, 0, 0], ["Ru", "2d", 0.5, 0, 0.5], ["O", "4e", 0.1587, 0.1931, 0.3536], ["O", "4e", 0.3501, 0.7016, 0.6594]], "relaxed_in": "r²SCAN", "starting_structure": "a calculated one from the Alexandria database"}, "ground_state": {"method": "r²SCAN", "program": "dft", "energy_above_hull_meV_per_atom": 5, "magnetic_order": "antiferromagnetic"}, "notes_on_the_results": {"notes": ["Relaxing moves the nearest atoms: 6 O by 0.03 Å outwards on average. One Ga atom moves into the empty site and leaves its own, so the defect is an antisite, 4.6 Å from a vacancy of Ga. The distances that shorten by 0.4 Å or more, to under 3.6 Å, are 2 Ga–O from 5.70 to 1.94 Å, 2 Ga–O from 4.06 to 1.98 Å, 1 Ga–O from 6.12 to 1.97 Å, 1 Ga–O from 3.43 to 1.99 Å, 2 Ga–Ga from 5.45 to 2.95 Å, 2 Ga–Ru from 7.36 to 3.50 Å and 7 more, which may include new bonds.", "The crystal's gap in r²SCAN is 0.47 eV, and the vacancy leaves 3.0 empty states in it, about 0.3 eV above the valence band.", "A learned potential (PET-OMat) gave DFT its first guess. It also pushed the atoms around this vacancy to look for other minima, and the lowest that it reached in that way led DFT to the same energy as another starting structure. Six further starting structures for DFT had a new bond or two between the vacancy's anions. Those gave no clearly lower form. The potential also relaxed nearby atoms of other elements into the empty site. Only its lowest result was a further starting structure for DFT, with one Ga moved in from 4.6 Å away, though the nearest Ga lies at 3.0 Å. That led to the lowest form. No run began with a new bond between the anions around the site that the Ga left, which might lower the form with the moved Ga. A form with the site still empty could persist behind a barrier, which wasn't calculated. Such a search can miss a still lower form. Also relaxed: the same site from its first guess, 1.50 eV higher (its largest move is Ru's 0.17 Å); the same site from a starting structure with bonded anions, 1.83 eV higher (its largest move is O's 1.50 Å, its shortest new contact is O–O at 1.28 Å and its highest filled level lies about 0.3 eV above the valence band); the same site from a starting structure with bonded anions, 2.10 eV higher (its largest move is O's 2.10 Å and its shortest new contact is O–O at 1.30 Å); the same site from a starting structure with bonded anions, 2.60 eV higher; the same site from a starting structure with bonded anions, 3.56 eV higher. Part of that comparison is only on the relaxation's coarser k-points.", "The remaining notes are on the crystal's structure and ground state.", "Without a U, the gap in r²SCAN of a compound with moments on an open d shell can be several times too narrow.", "The ground state leaves out spin–orbit coupling, which is strong on Ru, and can change or remove the moments, and with them the order and any gap."]}, "run_times": {"this_property": ["The learned potential PET-OMat, relaxations of a supercell with a vacancy (95 atoms, 1 defect position): 67 s on 16 vCPUs (Intel Xeon).", "r²SCAN relaxation in a fixed cell, 13 runs (16 k-points, spin-polarised): from 2.1 min (95 atoms, 7 steps) to 14 min (95 atoms, 20 steps) on 16 vCPUs, summing to 1.7 h.", "r²SCAN single point, 11 runs (spin-polarised): from 23 s (24 atoms, 168 k-points) to 12 min (95 atoms, 42 k-points) on 16 vCPUs, summing to 41 min.", "Together these used 38 vCPU-hours.", "Its runs, timed or not, include those on the perfect crystal, but not any shared ones behind its element's energy.", "Besides those, the learned potential PET-OMat, relaxations with an atom of another element moved into the empty site: 15 min on 16 vCPUs (Intel Xeon), for 64 vacancies at once."]}}